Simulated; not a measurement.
{"formula": "TaS2", "space_group": "P6_3/mmc", "property": "magnetic ground state among collinear orders", "method": {"name": "r²SCAN+rVV10", "program": "dft", "known_error": "On metals with no moment on V to Ni or in an f shell in our tests, it told rightly whether a magnet has a net moment or is an antiferromagnet in 4 of 7, gave moments to 7 of 18 that have no magnetic order, and made weak magnets' moments several times too large."}, "notes": ["The moments are spins alone, and a site's is that within a sphere whose radius is about 0.4 of its atom's shortest bond.", "A label such as Ta2 counts that element's sites, in the structure's order.", "The values with spin–orbit coupling rest on a further run, with no atom moved and the spins started along c. All the others leave it out.", "r²SCAN+rVV10 can give a metal moments that are too large, or that the real one lacks, and can choose the wrong order."], "caution": "Some of these results are doubtful; see the notes after them.", "values": {"magnetic_order": "antiferromagnetic", "kind_of_order_is_decided_in_this_method": true, "net_moment_μB_per_formula_unit": 0.0, "site_moments_μB": {"Ta2": [0.26, -0.26, 0.11, -0.11]}, "with_spin_orbit": {"sizes_of_spin_moments_μB": {"Ta": {"from": 0.0, "to": 0.24}}}, "without_it_on_the_same_k_points": {"sizes_of_spin_moments_μB": {"Ta": {"from": 0.0, "to": 0.26}}}, "list_of_orders": [{"order": "the ground state's order (spins opposed in all of the Ta2–Ta2 pairs at 5.79 Å)", "energy_meV_per_magnetic_atom": -27}, {"order": "parallel spins", "energy_meV_per_magnetic_atom": 0}, {"order": "spins opposed in none of the Ta2–Ta2 pairs at 5.79 Å and half at 11.97 Å", "energy_meV_per_magnetic_atom": 0.3}, {"order": "spins opposed in none of the Ta2–Ta2 pairs at 5.79 Å and all at 11.97 Å", "energy_meV_per_magnetic_atom": 0.4}]}, "structure": {"cell": {"a": 3.344, "c": 23.962}, "sites": [["Ta", "2a", 0, 0, 0], ["Ta", "2b", 0, 0, 0.25], ["S", "4f", "1/3", "2/3", 0.0637], ["S", "4f", "1/3", "2/3", 0.6854]], "relaxed_in": "r²SCAN+rVV10", "starting_structure": "a calculated one from the Materials Cloud three-dimensional crystals database, as copied in the data set Massive Atomic Diversity"}, "ground_state": {"method": "r²SCAN+rVV10", "program": "dft", "energy_above_hull_meV_per_atom": 0}, "notes_on_the_results": {"notes": ["By their coarse meshes of k-points, the list's energies can be several meV off.", "Spins are parallel out to 3.34 Å, and opposed in all of the Ta2–Ta2 pairs at 5.79 Å and in 2/3 at 6.69 Å. The spins form (100) layers 2.9 Å apart, two up and two down.", "This is the lowest state found from 13 collinear starts. The list's distances and energies, per magnetic atom, are from rougher runs with fewer k-points, on the structure relaxed from parallel spins. With the two compared states relaxed and with the full k-points, this state lies 25 meV per magnetic atom below parallel spins. The list leaves out the state without moments, which lies at +11.8. The atoms that count as magnetic here are 1/4 of the Ta.", "In its magnetic order, a distortion shifts atoms by up to 0.01 Å, which is averaged out in the structure that is given."]}}